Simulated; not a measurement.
{"formula": "ScNbCo2Bi2", "space_group": "Pmn2_1", "property": "surface energy and band edges", "of": {"face": "(0 0 1)", "terminations": ["Co, with NbBi at 1.32 Å beneath it as cut", "Co, with ScBi at 1.33 Å beneath it as cut"]}, "method": {"name": "r²SCAN on a slab, with HSE06 for the band edges that are marked so", "program": "dft", "known_error": "In our tests on ten faces, ionisation energies were on average 0.4 eV off in HSE06 and 0.8 in r²SCAN, and up to 1.1 and 1.7 too low (MgO), and seven faces' affinities 0.3 and 0.4 eV off on average, and up to 0.9 and 1.2; the surface energy is untested."}, "notes": ["The slab has no spin, so any moment that Co would take up at the face is left out.", "The band edges given are the crystal's own.", "The surface stress is rough: in our test on one face of a metal, it went from 0.8 to 1.9 N/m with the mesh and the thickness.", "The cut breaks 10.7 Co–Bi (2.63 to 2.76 Å), 5.4 Nb–Bi (3.04 to 3.07 Å), 5.4 Sc–Bi (3.05 Å), 5.4 Sc–Co (2.67 Å) and 2.7 Nb–Co (2.58 Å) bonds per nm², besides 2.7 Sc–Co (2.84 Å) contacts, for the two new faces together.", "The slab's two sides differ, so its energy and stress are their means, and any pair of numbers is in the order of the terminations.", "The slab is bare and stoichiometric. A learned potential (PET-OMat) chose its cut and starting positions, from which r²SCAN relaxed it, with its middle held. A reconstruction may have been missed.", "The remaining notes are on the crystal's structure and ground state.", "r²SCAN puts the magnetic metals Cr, Fe and Co too low in energy beside many of their compounds, so one that has been made can seem unstable, most of all where that element is among its competing phases."], "caution": "Some of these results are doubtful; see the notes after them.", "values": {"mean_surface_energy_J_per_m2": 1.69, "ionisation_energy_eV": [3.92, 4.06], "electron_affinity_eV": [3.06, 3.2], "ionisation_energy_hse06_eV": [3.89, 4.08], "electron_affinity_hse06_eV": [2.85, 3.04], "work_function_eV": [3.52, 3.66], "mean_tensile_surface_stress_averaged_over_directions_N_per_m": 0.7, "outer_atoms_move_out_from_slab_middle_A": [{"Co": -0.22}, {"Co": -0.28}]}, "structure": {"cell": {"a": 4.323, "b": 8.624, "c": 6.109}, "sites": [["Sc", "2a", 0, 0.1251, 0], ["Nb", "2a", 0, 0.6251, 0.0271], ["Co", "2a", 0, 0.3864, 0.2817], ["Co", "2a", 0, 0.8574, 0.2451], ["Bi", "2a", 0, 0.1213, 0.5], ["Bi", "2a", 0, 0.6283, 0.5297]], "relaxed_in": "r²SCAN", "starting_structure": "a calculated one from the Open Quantum Materials Database", "slab": {"atoms": 36, "thickness_A": 18.3, "surface_cell": {"a": 4.32, "b": 8.62, "gamma": 90.0}}}, "ground_state": {"method": "r²SCAN", "program": "dft", "energy_above_hull_meV_per_atom": 57, "magnetic_order": "none"}, "notes_on_the_results": {"notes": ["The slab has no gap, because its faces have states of their own or charge passes between them. Moments or a larger reconstruction could open a gap and lower the energy.", "HSE06 was run on a mesh that is coarse for a slab with no gap, so its band edges are less sure.", "The values leave out spin–orbit coupling, which takes the crystal's gap from 0.86 to 0.86 eV, and can move both band edges.", "Another cut of this face gives 1.66 J/m², as the mean of its two sides.", "The remaining notes are on the crystal's structure and ground state.", "Spin–orbit coupling narrows the gap in r²SCAN little, if at all. In our tests on such compounds of Pb, Bi or Po, that gap was typically 20 to 30% narrower than HSE06's, which may itself be too wide."]}, "run_times": {"this_property": ["The learned potential PET-OMat, first guess at the structure, which DFT may not use (12 atoms): 7 s on 4 vCPUs (AMD EPYC).", "The learned potential PET-OMat, screening and relaxations of candidate slabs, 3 runs (at most 128 atoms): from 36 s (1 face) to 3.5 min (13 faces) on 16 vCPUs, summing to 5.3 min.", "r²SCAN relaxation in a fixed cell, 10 runs (cell with vacuum): from 52 s (24 atoms, 24 k-points, 6 steps) to 7.8 min (72 atoms, 25 k-points, 6 steps) on 16 vCPUs (Intel Xeon), summing to 25 min.", "r²SCAN single point, 7 runs: from 39 s (24 atoms, 12 k-points, cell with vacuum) to 4.0 min (24 atoms, 35 k-points, cell with vacuum) on 4 vCPUs (Intel Xeon), summing to 13 min.", "r²SCAN single point, 15 runs: from 25 s (36 atoms, 20 k-points, cell with vacuum) to 6.3 min (72 atoms, 49 k-points, cell with vacuum) on 16 vCPUs, summing to 36 min.", "r²SCAN single point with band energies, 2 runs (cell with vacuum): 1.9 min (36 atoms, 35 k-points, bands at 26 k-points) and 3.2 min (60 atoms, 20 k-points, bands at 16 k-points) on 16 vCPUs (Intel Xeon).", "r²SCAN single point with band energies (12 atoms, 108 k-points, bands at 1 k-point): 28 s on 4 vCPUs (Intel Xeon).", "HSE06 single point with band energies (12 atoms, 108 k-points, bands at 4 k-points): 71 s on 16 vCPUs (Intel Xeon).", "HSE06 single point, 4 runs (cell with vacuum): from 98 s (24 atoms, 12 k-points) to 9.4 min (48 atoms, 9 k-points) on 16 vCPUs (Intel Xeon), summing to 16 min.", "Together these used 25 vCPU-hours.", "These runs were for 4 cuts of its faces together."]}}